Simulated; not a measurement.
{"formula": "CaPd4As3", "space_group": "P4/mmm", "property": "plasma frequency and Fermi velocity", "method": {"name": "r²SCAN", "program": "The DFT code and BoltzTraP2 26.3.1", "known_error": "In our tests on 28 metals, its plasma frequencies missed the measured ones by 13% in the median and were mostly too high, most of all in the magnets Fe and FeSn, at 1.7 and 2.6 times the measured."}, "notes": ["BoltzTraP2 interpolated the bands from 864 irreducible k-points. The sums over the Fermi surface are at 300 K, without spin–orbit coupling. The plasma frequency is Drude's, unscreened. All electrons are taken to have one mean free path λ, which isn't calculated. Correlations that make electrons heavier are left out."], "structure": {"cell": {"a": 4.267, "c": 7.971}, "sites": [["Ca", "1a", 0, 0, 0], ["Pd", "4i", 0, 0.5, 0.3196], ["As", "1b", 0, 0, 0.5], ["As", "2h", 0.5, 0.5, 0.154]], "relaxed_in": "r²SCAN", "starting_structure": "a calculated one from the Alexandria database"}, "values": {"plasma_frequency_eV": 4.8, "rms_fermi_velocity_1e5_m_per_s": 5.9, "resistivity_times_mean_free_path_1e-16_ohm_m2": 12.8, "lowest_plasma_frequency_eV": 4.53, "highest_plasma_frequency_eV": 4.93, "resistivity_times_mean_free_path_along_best_axis_1e-16_ohm_m2": 12.3, "resistivity_times_mean_free_path_along_worst_axis_1e-16_ohm_m2": 14.0}, "ground_state": {"method": "r²SCAN", "program": "dft", "energy_above_hull_meV_per_atom": 49, "magnetic_order": "none"}, "notes_on_the_results": {"notes": ["The plasma frequency is 4.93 eV in the ab plane and 4.53 along c, with a root mean square of 4.80. On their own k-mesh, these sums have 0.46 states per eV and atom at the Fermi level.", "The resistivity times λ is 12.3 × 10⁻¹⁶ Ω m² in the ab plane and 14.0 along c, with a harmonic mean of 12.8."]}, "run_times": {"this_property": ["r²SCAN single point with band energies, 2 runs (8 atoms, 294 k-points): 13 s (bands at 60 k-points) and 14 s (bands at 147 k-points) on 4 vCPUs (AMD EPYC).", "r²SCAN single point with band energies, 5 runs (8 atoms, 294 k-points): from 9 s (bands at 324 k-points) to 17 s (bands at 864 k-points) on 16 vCPUs (AMD EPYC), summing to 61 s.", "BoltzTraP2, band interpolation and Boltzmann transport, 4 runs (8 atoms, 5 bands): from 8 s (60 irreducible k-points) to 10 s (864 irreducible k-points) on 4 vCPUs (Intel Xeon), summing to 34 s.", "Together these used 20 vCPU-minutes."]}}